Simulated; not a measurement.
{"formula": "Y2Fe3Si5", "space_group": "Ibam", "property": "orbital make-up of the electronic states", "method": {"name": "r²SCAN, with Löwdin's projections of the states", "program": "our DFT code", "known_error": "In our tests on 61 crystals, our DFT code and VASP agreed within 0.05 eV on a centre and 1 point on a share nine times in ten, but another choice of orbitals often changes a share by 10 to 60% of itself, and typically moves a centre by 0.1 eV, or by 0.3 for an early metal's d and 0.7 for a metal's p."}, "notes": ["Our DFT code projects the states on free atoms' orbitals, made orthogonal by Löwdin's method, and our own script averages over energy, so counts and shares are approximate.", "A shell's centre is the mean energy of the middle 80% of its filled states, over all its element's atoms, and its marks are the means around their 10% and 90% points. Its count includes its share of the bonds, so a formally empty shell has one too.", "Energies are from the Fermi level, and states are counted down to −12 eV, or −17 for Y 4d and Si 3p. A shell may have gaps between its marks, so its centre is a mean and needn't be a level. Weight in a distant band can pull a mark far out, and the centre too.", "Densities of states are of both spins, and are converged to about 5%, except beside narrow peaks and in dips. Those at the Fermi level are averaged over about 0.1 eV, so beside a steep edge they take in its tail.", "The rest of the states lies in shells that aren't named, such as most elements' outer s, or in no orbital, as between the atoms. Most metals' empty p shells aren't projected on, so their neighbours' counts and shares take in part of that weight.", "The d shell of Y is wide enough to take in part of the neighbours' states, so its weight in the filled states and at the Fermi level can be too high.", "The remaining notes are on the crystal's structure and ground state.", "r²SCAN puts the magnetic metals Cr, Fe and Co too low in energy beside many of their compounds, so one that has been made can seem unstable, most of all where that element is among its competing phases.", "r²SCAN can give a metal moments that are too large, or that the real one lacks, and can choose the wrong order."], "caution": "The crystal's structure or ground state is in some doubt; see the notes after the results.", "values": {"filled_shells": {"Y 4d": {"electrons_per_atom": 2.4, "centre_eV": -3.09, "lower_mark_eV": -8.2, "upper_mark_eV": -0.6}, "Fe 3d": {"electrons_per_atom": 7.0, "centre_eV": -2.14, "lower_mark_eV": -4.1, "upper_mark_eV": -0.6}, "Si 3p": {"electrons_per_atom": 2.9, "centre_eV": -3.91, "lower_mark_eV": -8.1, "upper_mark_eV": -1.4}}, "states_at_the_fermi_level_per_eV_per_atom": 0.29, "mean_states_per_eV_per_atom_in_ranges_from_the_fermi_level": {"−1.5 to 0 eV": 0.72, "−0.3 to 0 eV": 0.43, "0 to 0.3 eV": 0.28, "0 to 1.5 eV": 0.45}, "shares_at_the_fermi_level_percent": {"Fe 3d": 56, "Si 3p": 18, "Y 4d": 16, "the rest": 9}, "states_at_the_fermi_level_per_eV_per_atom_of_its_element": {"Y 4d": 0.24, "Fe 3d": 0.55, "Si 3p": 0.11}}, "structure": {"cell": {"a": 9.419, "b": 11.824, "c": 5.389}, "sites": [["Y", "8j", 0.232, 0.3638, 0], ["Fe", "4a", 0, 0, 0.25], ["Fe", "8j", 0.089, 0.6428, 0], ["Si", "4b", 0.5, 0, 0.25], ["Si", "8g", 0, 0.2137, 0.25], ["Si", "8j", 0.1725, 0.1002, 0]], "relaxed_in": "r²SCAN", "starting_structure": "a guess, made by putting other elements into another crystal's structure, and relaxing or resizing it with learned potentials"}, "ground_state": {"method": "r²SCAN", "program": "our DFT code", "energy_above_hull_meV_per_atom": 9, "magnetic_order": "antiferromagnetic"}, "notes_on_the_results": {"notes": ["Within 1.5 eV of the Fermi level the density of states, per eV and atom and averaged over about 0.1 eV, is highest (1.03) at −1.05 eV. Within 1.5 eV of the Fermi level it is lowest (0.28) at +0.25 eV.", "The remaining notes are on the crystal's structure and ground state.", "In its magnetic order, a distortion strains the crystal by up to 0.2% and shifts atoms by up to 0.02 Å, which is averaged out in the structure that is given."]}, "run_times": {"this_property": ["Our DFT code, r²SCAN single point with density of states (40 atoms, 147 k-points, 845-point k-mesh for the density of states, spin-polarised): 9.3 min on 16 vCPUs (AMD EPYC)."]}}